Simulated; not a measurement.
{"formula": "LaRu2As2", "space_group": "I4/mmm", "property": "surface energy and work function", "of": {"face": "(0 0 1)", "termination": "half a plane of La, with As at 1.51 Å beneath it as cut"}, "method": {"name": "r²SCAN on a slab", "program": "dft", "known_error": "In our r²SCAN tests, work functions were 0.2 eV too low on average and up to 0.7 (37 faces of 16 crystals), and five elements' mean surface energies within 21% of measurement; compounds' are untested."}, "notes": ["The surface stress is rough: in our test on one face of a metal, it went from 0.8 to 1.9 N/m with the mesh and the thickness.", "The cut leaves half of one plane on each side, and a face that ends in a whole plane can have very different values.", "The cut breaks 22.9 La–As (3.32 Å) and 22.9 La–Ru (3.44 Å) bonds per nm², for the two new faces together.", "The slab is bare and stoichiometric. A learned potential (PET-OMat) chose its cut and starting positions, from which r²SCAN relaxed it. A reconstruction may have been missed, and no other thickness was tried."], "structure": {"cell": {"a": 4.175, "c": 10.941}, "sites": [["La", "2a", 0, 0, 0], ["Ru", "4d", 0, 0.5, 0.25], ["As", "4e", 0, 0, 0.362]], "relaxed_in": "r²SCAN", "starting_structure": "a calculated one from the Materials Project", "slab": {"atoms": 30, "thickness_A": 16.4, "surface_cell": {"a": 4.18, "b": 8.35, "gamma": 90.0}}}, "values": {"surface_energy_J_per_m2": 0.83, "work_function_eV": 2.19, "tensile_surface_stress_averaged_over_directions_N_per_m": 0.7, "outer_atoms_move_out_from_slab_middle_A": {"La": -0.52}}, "ground_state": {"method": "r²SCAN", "program": "dft", "energy_above_hull_meV_per_atom": 8, "magnetic_order": "none"}, "notes_on_the_results": {"notes": ["Another cut of this face gives 0.88 J/m², as the mean of its two sides."]}, "run_times": {"this_property": ["The learned potential PET-OMat, first guess at the structure, which DFT may not use (5 atoms): 8 s on 4 vCPUs (AMD EPYC).", "The learned potential PET-OMat, screening and relaxations of candidate slabs, 3 runs (at most 112 atoms): from 46 s (1 face) to 2.6 min (12 faces) on 16 vCPUs (AMD EPYC), summing to 4.2 min.", "r²SCAN relaxation in a fixed cell, 5 runs (cell with vacuum): from 17 s (15 atoms, 81 k-points, 5 steps) to 83 s (30 atoms, 45 k-points, 8 steps) on 16 vCPUs (AMD EPYC), summing to 4.8 min.", "r²SCAN single point, 4 runs: from 41 s (5 atoms, 2,028 k-points) to 71 s (5 atoms, 2,184 k-points) on 4 vCPUs (AMD EPYC), summing to 3.6 min.", "r²SCAN single point, 6 runs: from 18 s (10 atoms, 1,105 k-points) to 81 s (40 atoms, 65 k-points, cell with vacuum) on 16 vCPUs (AMD EPYC), summing to 4.5 min.", "Together these used 3.8 vCPU-hours.", "These runs were for 5 cuts of its faces together."]}}